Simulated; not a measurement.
{"formula": "Zn4(P2S6)3", "space_group": "C2/m", "property": "surface energy and band edges", "of": {"face": "(1 1 1)", "termination": "half a plane of S, with S (out of ZnS) at 0.79 Å, Zn (out of ZnS) at 1.00 Å, PS at 1.33 Å, half a plane of S at 1.67 Å and S at 2.15 Å beneath it as cut"}, "method": {"name": "r²SCAN+rVV10 on a slab, with HSE06 for the band edges that are marked so", "program": "dft", "known_error": "In our tests on ten faces, ionisation energies were on average 0.4 eV off in HSE06 and 0.8 in r²SCAN, and up to 1.1 and 1.7 too low (MgO), and seven faces' affinities 0.3 and 0.4 eV off on average, and up to 0.9 and 1.2; the surface energy is untested."}, "notes": ["Layers, chains or molecules can stay where the learned potential left them, with forces under the limit, so the outer atoms' moves are unsure.", "The cut isn't flat, but goes round some atoms.", "The cut breaks 1.7 Zn–S (2.32 Å) bonds per nm², for the two new faces together.", "The slab is bare and stoichiometric. A learned potential (PET-OMat) chose its cut and starting positions, from which r²SCAN+rVV10 relaxed it, with its middle held. A reconstruction may have been missed.", "The remaining notes are on the crystal's structure and ground state.", "The gap in r²SCAN+rVV10 is typically 20 to 30% too narrow, by our tests."], "values": {"surface_energy_J_per_m2": 0.28, "ionisation_energy_eV": 6.07, "electron_affinity_eV": 4.1, "ionisation_energy_hse06_eV": 6.5, "electron_affinity_hse06_eV": 3.73, "gap_at_face_eV": 1.97, "tensile_surface_stress_averaged_over_directions_N_per_m": 0.0, "outer_atoms_move_out_from_slab_middle_A": {"S": -0.06}}, "structure": {"cell": {"a": 18.169, "b": 10.608, "c": 6.531, "beta": 95.74}, "sites": [["Zn", "8j", 0.1255, 0.1738, 0.1751], ["P", "4i", 0.0241, 0, 0.8495], ["P", "4i", 0.2805, 0, 0.1228], ["P", "4i", 0.3751, 0, 0.7923], ["S", "4i", 0.0733, 0, 0.3441], ["S", "4i", 0.2583, 0, 0.7954], ["S", "4i", 0.3966, 0, 0.119], ["S", "8j", 0.0804, 0.1621, 0.829], ["S", "8j", 0.0842, 0.3498, 0.3419], ["S", "8j", 0.2474, 0.3383, 0.7469]], "relaxed_in": "r²SCAN+rVV10", "starting_structure": "a measured one from the Crystallography Open Database", "slab": {"atoms": 112, "thickness_A": 20.7, "surface_cell": {"a": 10.52, "b": 12.46, "gamma": 67.4}}}, "ground_state": {"method": "r²SCAN+rVV10", "program": "dft", "energy_above_hull_meV_per_atom": 0, "magnetic_order": "none"}, "run_times": {"this_property": ["The learned potential PET-OMat, first guess at the structure, which DFT may not use (28 atoms): 14 s on 4 vCPUs (Intel Xeon).", "The learned potential PET-OMat, screening and relaxations of candidate slabs, 4 runs: from 2.4 min (at most 128 atoms, 1 face) to 7.4 min (at most 128 atoms, 14 faces) on 16 vCPUs, summing to 19 min.", "r²SCAN+rVV10 relaxation in a fixed cell, 5 runs (4 k-points, cell with vacuum): from 34 s (56 atoms, 8 steps) to 1.7 min (112 atoms, 5 steps) on 16 vCPUs (AMD EPYC), summing to 5.2 min.", "r²SCAN+rVV10 single point, 9 runs: from 9 s (28 atoms, 20 k-points) to 61 s (112 atoms, 4 k-points, cell with vacuum) on 16 vCPUs (AMD EPYC), summing to 4.1 min.", "r²SCAN+rVV10 single point (28 atoms, 16 k-points): 20 s on 4 vCPUs (AMD EPYC).", "r²SCAN+rVV10 single point with band energies, 3 runs: from 9 s (28 atoms, 30 k-points, bands at 1 k-point) to 2.3 min (112 atoms, 4 k-points, bands at 14 k-points, cell with vacuum) on 16 vCPUs (AMD EPYC), summing to 3.4 min.", "r²SCAN+rVV10 single point with band energies (28 atoms, 12 k-points, bands at 1 k-point): 15 s on 4 vCPUs (AMD EPYC).", "HSE06 single point with band energies (28 atoms, 30 k-points, bands at 2 k-points): 42 s on 32 vCPUs (AMD EPYC).", "HSE06 single point (56 atoms, 4 k-points, cell with vacuum): 36 min on 16 vCPUs (AMD EPYC).", "HSE06 single point (84 atoms, 2 k-points, cell with vacuum): 39 min on 32 vCPUs (AMD EPYC).", "Together these used 39 vCPU-hours.", "These runs were for 3 cuts of its faces together."]}}